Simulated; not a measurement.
{"material": "Ni₃Sn₄ on 3C-SiC(001)", "family": "contacts to silicon carbide", "design": {"semiconductor": "3C-SiC", "face": "(001)", "contact": "Ni3Sn4"}, "name": "Ni₃Sn₄ on 3C-SiC(001)", "semiconductor": "3C-SiC", "semiconductor_face": "(001)", "contact": "Ni3Sn4", "contact_structure": "relaxed from COD 2106093", "contact_space_group": "C2/m", "spin": "none, so any magnetic order is left out", "terminating_element": null, "segregated_element": null, "method": "Periodic cells of alternating semiconductor and contact, each with two interfaces and its own orientation of the contact, which takes the strain. The learned potential PET-MAD chose each cell's endings and arrangement. Our DFT code then relaxed all but the semiconductor's middle in r²SCAN (PAW, 480 eV). A barrier joins r²SCAN's Fermi level to the bulk's HSE06 band edges through the electrostatic potential in that middle, with spin–orbit coupling in the valence edge. It and the interface energy are means of the cell's two interfaces. The interface energy is against the bulk semiconductor and the strained contact, whose strain energy is the learned potential's, at the chemical potentials given, and against the pure element for any added atoms. A relaxation has settled once its forces are under 0.12 eV/Å and the next step promises under 0.03 eV, or once they are under 0.35 eV/Å and two steps have gained under 0.03 eV.", "check_against_measurements": {"summary": "This method failed its comparison with measurements on such contacts. Against 8 published barriers of cleanly laid or reacted contacts on bare 6H-SiC, it was 0.39 eV off (root mean square), and 0.18 eV too high on average. Seven more, on oxygen-covered 3C-SiC, were 0.71 eV too low. Over all 15, the difference between two contacts was 0.51 eV off, which is worse than the 0.41 eV of predicting none, and had the right sign in only 12 of 23 pairs that differ by 0.2 eV or more. Most compounds, and interface energies, are unchecked. The calculated gaps are 0.11 to 0.14 eV under the measured ones in Hara's thesis (Kyoto University). So these values are this method's, and aren't known to be a real contact's.", "properties": {}}, "notes": ["every interface is clean and at 0 K; the search lets the outer 3 to 4 Å of each crystal mix, which for a reactive metal can take up most or all of the contact, as that may be only 11 Å thick", "the search is short and can miss the lowest arrangement, and the barriers have no image lowering or band bending", "the k-mesh is shifted to leave out the zone's centre, so states at a band's very edge aren't sampled; a negative barrier means that the Fermi level lies in the band, and its size is rough", "VASP supplied the band edges' small steps from the k-mesh to the true extrema, and the spin–orbit shift"], "electron_barrier_eV": 0.66, "hole_barrier_eV": 1.56, "hse06_band_gap_eV": 2.22, "interface_energy_J_per_m2": 1.76, "values_are": "means over the cells", "cells_without_a_result": 0, "barrier_standard_error_eV": 0.16, "barrier_standard_error_is": "from the 0.27 eV by which such a contact's cells usually scatter", "chemical_potentials_against_the_elements_eV": {"Si": -0.36, "C": -0.36, "Ni": -0.29, "Sn": -0.21}, "cells": [{"contact_face": "(100)", "contact_strains_percent": [5.5, -0.7], "area_angstrom2": 66.3, "formula": "C70Ni21Si77Sn24", "electron_barrier_eV": 0.65, "hole_barrier_eV": 1.57, "interface_energy_J_per_m2": 1.75, "rough_electron_barriers_at_the_semiconductors_upper_and_lower_faces_from_the_field_in_its_middle_eV": [0.46, 0.85], "k_mesh": [4, 4, 1], "largest_force_eV_per_angstrom": 0.091, "relaxation_settled": true, "thickest_mixed_layer_angstrom": 0.0, "contact_atoms": 45, "contact_atoms_over_3.6_angstrom_from_the_semiconductors": 27, "structure_from_the_learned_potential": {"lattice_angstrom": [[3.079, 6.157, 0.0], [-9.236, 3.079, 0.0], [-4.409, -0.696, 36.177]], "species": ["Ni", "Ni", "Ni", "Sn", "Sn", "Sn", "Sn", "Sn", "Sn", "Ni", "Ni", "Ni", "Ni", "Ni", "Si", "Si", "Si", "Si", "Si", "Si", "Si", "C", "C", "C", "C", "C", "C", "C", "Si", "Si", "Si", "Si", "Si", "Si", "Si", "C", "C", "C", "C", "C", "C", "C", "Si", "Si", "Si", "Si", "Si", "Si", "Si", "C", "C", "C", "C", "C", "C", "C", "Si", "Si", "Si", "Si", "Si", "Si", "Si", "C", "C", "C", "C", "C", "C", "C", "Si", "Si", "Si", "Si", "Si", "Si", "Si", "C", "C", "C", "C", "C", "C", "C", "Si", "Si", "Si", "Si", "Si", "Si", "Si", "C", "C", "C", "C", "C", "C", "C", "Si", "Si", "Si", "Si", "Si", "Si", "Si", "C", "C", "C", "C", "C", "C", "C", "Si", "Si", "Si", "Si", "Si", "Si", "Si", "C", "C", "C", "C", "C", "C", "C", "Si", "Si", "Si", "Si", "Si", "Si", "Si", "C", "C", "C", "C", "C", "C", "C", "Si", "Si", "Si", "Si", "Si", "Si", "Si", "C", "C", "C", "C", "C", "C", "C", "Si", "Si", "Si", "Si", "Si", "Si", "Si", "Ni", "Ni", "Ni", "Ni", "Sn", "Sn", "Sn", "Sn", "Sn", "Sn", "Ni", "Ni", "Ni", "Sn", "Sn", "Sn", "Sn", "Sn", "Sn", "Ni", "Ni", "Ni", "Ni", "Ni", "Ni", "Sn", "Sn", "Sn", "Sn", "Sn", "Sn"], "cartesian_positions_angstrom": [[-6.722, 2.285, -14.872], [1.483, 4.362, -14.69], [-2.764, 3.348, -14.634], [-0.382, 2.595, -14.083], [-5.275, 6.574, -13.987], [-1.402, 7.654, -13.893], [1.122, 6.006, -12.87], [-7.244, 3.55, -12.829], [-3.166, 4.712, -12.37], [-3.329, 7.432, -12.186], [-2.696, 2.078, -12.154], [-6.09, 7.867, -12.011], [-0.043, 1.446, -11.893], [0.178, 3.945, -11.872], [-4.608, 1.571, -10.577], [-4.981, 4.617, -10.376], [-1.327, 4.584, -10.377], [-4.65, 7.685, -10.352], [1.636, 4.61, -10.315], [-1.524, 1.593, -10.292], [-7.622, 4.638, -10.29], [-1.508, 6.178, -9.37], [-4.654, 3.06, -9.334], [-4.642, 6.141, -9.268], [1.533, 6.175, -9.24], [-7.694, 3.061, -9.23], [-1.536, 3.113, -9.206], [-7.676, 6.172, -9.189], [-3.064, 6.147, -8.238], [-3.113, 3.098, -8.206], [-0.011, 6.178, -8.189], [-6.151, 3.055, -8.176], [-9.234, 3.085, -8.154], [0.006, 3.093, -8.13], [-6.142, 6.16, -8.129], [-3.082, 4.628, -7.108], [-3.095, 1.557, -7.099], [-3.07, 7.671, -7.1], [-0.006, 4.645, -7.075], [-6.147, 4.601, -7.073], [-0.001, 1.543, -7.064], [-6.153, 7.705, -7.06], [-1.548, 4.625, -5.998], [-1.542, 7.693, -5.996], [-1.551, 1.547, -5.994], [-4.611, 4.618, -5.993], [-4.606, 7.692, -5.991], [-7.691, 4.613, -5.984], [1.537, 4.629, -5.983], [-1.544, 3.086, -4.904], [-1.542, 6.158, -4.9], [-7.697, 6.16, -4.9], [1.536, 6.166, -4.898], [-4.616, 3.077, -4.903], [-4.616, 6.155, -4.899], [-7.692, 3.075, -4.898], [0.0, 0.0, -3.81], [0.0, 3.079, -3.81], [-6.157, 3.079, -3.81], [-6.157, 6.157, -3.81], [0.0, 6.157, -3.81], [-3.079, 3.079, -3.81], [-3.079, 6.157, -3.81], [0.0, 1.539, -2.721], [0.0, 4.618, -2.721], [-6.157, 4.618, -2.721], [-6.157, 7.696, -2.721], [-3.079, 1.539, -2.721], [-3.079, 4.618, -2.721], [-3.079, 7.696, -2.721], [-4.618, 7.696, -1.633], [-7.696, 4.618, -1.633], [-4.618, 1.539, -1.633], [-4.618, 4.618, -1.633], [1.539, 4.618, -1.633], [-1.539, 1.539, -1.633], [-1.539, 4.618, -1.633], [-7.696, 3.079, -0.544], [-7.696, 6.157, -0.544], [-4.618, 3.079, -0.544], [-4.618, 6.157, -0.544], [1.539, 6.157, -0.544], [-1.539, 3.079, -0.544], [-1.539, 6.157, -0.544], [-3.079, 6.157, 0.544], [-6.157, 3.079, 0.544], [0.0, 6.157, 0.544], [-3.079, 3.079, 0.544], [-6.157, 6.157, 0.544], [0.0, 0.0, 0.544], [0.0, 3.079, 0.544], [-3.079, 7.696, 1.633], [-6.157, 4.618, 1.633], [-3.079, 1.539, 1.633], [-3.079, 4.618, 1.633], [-6.157, 7.696, 1.633], [0.0, 1.539, 1.633], [0.0, 4.618, 1.633], [-1.539, 4.618, 2.721], [-4.618, 1.539, 2.721], [1.539, 4.618, 2.721], [-1.539, 1.539, 2.721], [-4.618, 4.618, 2.721], [-4.618, 7.696, 2.721], [-7.696, 4.618, 2.721], [-1.539, 6.157, 3.81], [-4.618, 3.079, 3.81], [1.539, 6.157, 3.81], [-1.539, 3.079, 3.81], [-4.618, 6.157, 3.81], [-7.696, 3.079, 3.81], [1.539, 3.079, 3.81], [-0.002, 3.08, 4.898], [-0.0, 6.158, 4.897], [-6.157, 6.153, 4.897], [0.001, -0.001, 4.898], [-3.078, 3.079, 4.899], [-3.078, 6.154, 4.898], [-6.155, 3.073, 4.9], [-6.156, 7.692, 5.987], [-0.0, 1.541, 5.988], [-6.154, 4.612, 5.989], [-3.083, 1.539, 5.991], [-3.074, 4.618, 5.993], [-0.004, 4.62, 5.99], [-3.075, 7.688, 5.994], [1.538, 4.616, 7.07], [-1.541, 1.546, 7.07], [-7.695, 4.612, 7.074], [-4.617, 7.684, 7.075], [-4.614, 4.607, 7.076], [-1.537, 7.68, 7.088], [-1.539, 4.63, 7.089], [1.516, 6.162, 8.148], [-7.712, 3.067, 8.16], [-7.678, 6.155, 8.163], [-4.602, 6.142, 8.169], [-4.615, 3.061, 8.17], [-1.53, 3.093, 8.171], [-1.541, 6.155, 8.225], [3.038, 6.156, 9.227], [-6.17, 3.049, 9.24], [0.025, 3.087, 9.247], [-6.131, 6.139, 9.252], [-3.07, 3.073, 9.252], [0.029, 6.166, 9.294], [-3.105, 6.15, 9.31], [-6.17, 7.694, 10.295], [-0.03, 1.54, 10.296], [-6.134, 4.586, 10.315], [-3.062, 1.551, 10.382], [0.069, 4.64, 10.397], [-3.077, 4.604, 10.397], [-3.142, 7.677, 10.4], [-7.708, 4.42, 11.374], [-4.645, 1.682, 11.399], [-1.5, 4.461, 11.409], [-4.635, 4.257, 11.408], [-1.506, 1.857, 11.436], [-4.724, 8.114, 11.458], [1.636, 4.352, 11.481], [1.347, 2.792, 13.055], [-1.179, 3.324, 13.236], [-4.839, 2.858, 13.267], [-6.123, 7.737, 13.326], [-1.311, 6.206, 13.582], [-5.471, 5.3, 13.655], [-0.441, 0.923, 13.723], [-3.986, 8.449, 14.623], [0.941, 4.499, 14.893], [-3.038, 3.402, 14.94], [-1.714, 7.693, 15.596], [-0.656, 2.565, 15.63], [-5.821, 6.676, 15.681], [0.646, 6.92, 16.53], [-7.537, 4.755, 16.429], [-3.457, 5.875, 16.482], [-0.974, 4.089, 17.643], [-6.052, 8.217, 17.63], [-5.059, 3.048, 17.648], [-1.488, 6.642, 18.125], [-0.437, 1.531, 18.134], [-5.577, 5.607, 18.12], [0.899, 5.758, 18.906], [-7.319, 3.66, 18.928], [-3.256, 4.725, 18.951], [-2.726, 2.148, 19.474], [1.38, 3.136, 19.352], [-3.745, 7.288, 19.489], [-1.23, 5.497, 20.544], [-0.198, 0.377, 20.557], [-5.382, 4.523, 20.622]]}, "structure_relaxed_in_r2scan": {"lattice_angstrom": [[3.079, 6.157, 0.0], [-9.236, 3.079, 0.0], [-4.4, -0.694, 36.162]], "species": ["Ni", "Ni", "Ni", "Sn", "Sn", "Sn", "Sn", "Sn", "Sn", "Ni", "Ni", "Ni", "Ni", "Ni", "Si", "Si", "Si", "Si", "Si", "Si", "Si", "C", "C", "C", "C", "C", "C", "C", "Si", "Si", "Si", "Si", "Si", "Si", "Si", "C", "C", "C", "C", "C", "C", "C", "Si", "Si", "Si", "Si", "Si", "Si", "Si", "C", "C", "C", "C", "C", "C", "C", "Si", "Si", "Si", "Si", "Si", "Si", "Si", "C", "C", "C", "C", "C", "C", "C", "Si", "Si", "Si", "Si", "Si", "Si", "Si", "C", "C", "C", "C", "C", "C", "C", "Si", "Si", "Si", "Si", "Si", "Si", "Si", "C", "C", "C", "C", "C", "C", "C", "Si", "Si", "Si", "Si", "Si", "Si", "Si", "C", "C", "C", "C", "C", "C", "C", "Si", "Si", "Si", "Si", "Si", "Si", "Si", "C", "C", "C", "C", "C", "C", "C", "Si", "Si", "Si", "Si", "Si", "Si", "Si", "C", "C", "C", "C", "C", "C", "C", "Si", "Si", "Si", "Si", "Si", "Si", "Si", "C", "C", "C", "C", "C", "C", "C", "Si", "Si", "Si", "Si", "Si", "Si", "Si", "Ni", "Ni", "Ni", "Ni", "Sn", "Sn", "Sn", "Sn", "Sn", "Sn", "Ni", "Ni", "Ni", "Sn", "Sn", "Sn", "Sn", "Sn", "Sn", "Ni", "Ni", "Ni", "Ni", "Ni", "Ni", "Sn", "Sn", "Sn", "Sn", "Sn", "Sn"], "cartesian_positions_angstrom": [[-6.722, 2.27, -14.858], [1.507, 4.357, -14.684], [-2.775, 3.305, -14.578], [-0.354, 2.609, -14.06], [-5.259, 6.551, -13.998], [-1.44, 7.614, -13.86], [1.199, 6.032, -12.892], [-7.206, 3.569, -12.803], [-3.151, 4.704, -12.344], [-3.362, 7.432, -12.185], [-2.726, 2.053, -12.138], [-6.082, 7.804, -12.005], [-0.028, 1.464, -11.88], [0.213, 3.99, -11.908], [-4.62, 1.564, -10.55], [-4.977, 4.608, -10.369], [-1.305, 4.574, -10.386], [-4.649, 7.693, -10.333], [1.619, 4.613, -10.306], [-1.518, 1.584, -10.276], [-7.638, 4.645, -10.268], [-1.504, 6.168, -9.368], [-4.658, 3.057, -9.321], [-4.65, 6.141, -9.266], [1.536, 6.172, -9.234], [-7.698, 3.063, -9.22], [-1.532, 3.107, -9.203], [-7.675, 6.178, -9.172], [-3.064, 6.138, -8.242], [-3.111, 3.097, -8.203], [-0.011, 6.176, -8.183], [-6.153, 3.05, -8.166], [-9.236, 3.085, -8.149], [0.004, 3.092, -8.125], [-6.143, 6.162, -8.118], [-3.084, 4.626, -7.103], [-3.093, 1.555, -7.094], [-3.073, 7.665, -7.097], [-0.006, 4.642, -7.068], [-6.148, 4.6, -7.066], [0.002, 1.542, -7.059], [-6.155, 7.706, -7.051], [-1.549, 4.623, -5.996], [-1.542, 7.691, -5.997], [-1.55, 1.547, -5.993], [-4.612, 4.618, -5.992], [-4.607, 7.69, -5.988], [-7.691, 4.613, -5.981], [1.535, 4.629, -5.98], [-1.543, 3.084, -4.9], [-1.542, 6.158, -4.898], [-7.697, 6.159, -4.896], [1.536, 6.166, -4.894], [-4.616, 3.076, -4.901], [-4.616, 6.154, -4.895], [-7.691, 3.074, -4.895], [0.0, 0.0, -3.81], [0.0, 3.079, -3.81], [-6.157, 3.079, -3.81], [-6.157, 6.157, -3.81], [0.0, 6.157, -3.81], [-3.079, 3.079, -3.81], [-3.079, 6.157, -3.81], [0.0, 1.539, -2.721], [0.0, 4.618, -2.721], [-6.157, 4.618, -2.721], [-6.157, 7.696, -2.721], [-3.079, 1.539, -2.721], [-3.079, 4.618, -2.721], [-3.079, 7.696, -2.721], [-4.618, 7.696, -1.633], [-7.696, 4.618, -1.633], [-4.618, 1.539, -1.633], [-4.618, 4.618, -1.633], [1.539, 4.618, -1.633], [-1.539, 1.539, -1.633], [-1.539, 4.618, -1.633], [-7.696, 3.079, -0.544], [-7.696, 6.157, -0.544], [-4.618, 3.079, -0.544], [-4.618, 6.157, -0.544], [1.539, 6.157, -0.544], [-1.539, 3.079, -0.544], [-1.539, 6.157, -0.544], [-3.079, 6.157, 0.544], [-6.157, 3.079, 0.544], [0.0, 6.157, 0.544], [-3.079, 3.079, 0.544], [-6.157, 6.157, 0.544], [0.0, 0.0, 0.544], [0.0, 3.079, 0.544], [-3.079, 7.696, 1.633], [-6.157, 4.618, 1.633], [-3.079, 1.539, 1.633], [-3.079, 4.618, 1.633], [-6.157, 7.696, 1.633], [0.0, 1.539, 1.633], [0.0, 4.618, 1.633], [-1.539, 4.618, 2.721], [-4.618, 1.539, 2.721], [1.539, 4.618, 2.721], [-1.539, 1.539, 2.721], [-4.618, 4.618, 2.721], [-4.618, 7.696, 2.721], [-7.696, 4.618, 2.721], [-1.539, 6.157, 3.81], [-4.618, 3.079, 3.81], [1.539, 6.157, 3.81], [-1.539, 3.079, 3.81], [-4.618, 6.157, 3.81], [-7.696, 3.079, 3.81], [1.539, 3.079, 3.81], [-0.002, 3.082, 4.896], [0.001, 6.159, 4.897], [-6.157, 6.156, 4.896], [0.001, 0.0, 4.897], [-3.079, 3.081, 4.898], [-3.078, 6.156, 4.898], [-6.155, 3.075, 4.898], [-6.156, 7.694, 5.984], [0.0, 1.544, 5.984], [-6.152, 4.615, 5.986], [-3.081, 1.542, 5.988], [-3.074, 4.619, 5.992], [-0.004, 4.621, 5.988], [-3.073, 7.692, 5.992], [1.539, 4.619, 7.068], [-1.54, 1.55, 7.068], [-7.694, 4.617, 7.069], [-4.616, 7.688, 7.072], [-4.613, 4.614, 7.074], [-1.536, 7.686, 7.087], [-1.537, 4.632, 7.088], [1.516, 6.167, 8.138], [-7.707, 3.074, 8.15], [-7.676, 6.158, 8.158], [-4.6, 6.146, 8.162], [-4.612, 3.068, 8.166], [-1.527, 3.096, 8.171], [-1.541, 6.16, 8.216], [3.039, 6.163, 9.211], [-6.172, 3.059, 9.234], [0.035, 3.088, 9.245], [-6.125, 6.146, 9.247], [-3.067, 3.079, 9.248], [0.028, 6.173, 9.284], [-3.103, 6.159, 9.304], [-6.167, 7.704, 10.27], [-0.025, 1.544, 10.286], [-6.129, 4.593, 10.309], [-3.063, 1.559, 10.376], [0.071, 4.645, 10.386], [-3.071, 4.608, 10.393], [-3.134, 7.689, 10.386], [-7.704, 4.396, 11.367], [-4.645, 1.683, 11.397], [-1.494, 4.481, 11.406], [-4.632, 4.299, 11.42], [-1.504, 1.806, 11.444], [-4.726, 8.096, 11.451], [1.654, 4.425, 11.471], [1.32, 2.822, 13.006], [-1.205, 3.358, 13.227], [-4.832, 2.818, 13.275], [-6.126, 7.735, 13.326], [-1.348, 6.197, 13.598], [-5.531, 5.278, 13.663], [-0.421, 0.95, 13.72], [-4.02, 8.433, 14.684], [0.966, 4.478, 14.919], [-3.038, 3.409, 14.974], [-1.732, 7.698, 15.61], [-0.676, 2.568, 15.655], [-5.827, 6.665, 15.69], [0.633, 6.897, 16.534], [-7.554, 4.717, 16.456], [-3.462, 5.833, 16.505], [-0.992, 4.088, 17.665], [-6.048, 8.198, 17.645], [-5.076, 3.033, 17.694], [-1.494, 6.638, 18.104], [-0.45, 1.509, 18.105], [-5.61, 5.588, 18.095], [0.91, 5.76, 18.949], [-7.315, 3.639, 18.964], [-3.279, 4.725, 19.002], [-2.729, 2.139, 19.484], [1.367, 3.104, 19.363], [-3.747, 7.278, 19.504], [-1.214, 5.506, 20.535], [-0.19, 0.37, 20.574], [-5.405, 4.527, 20.654]]}}, {"contact_face": "(001)", "contact_strains_percent": [1.2, 1.1], "area_angstrom2": 75.8, "formula": "C72Ni25Si80Sn30", "electron_barrier_eV": 0.67, "hole_barrier_eV": 1.55, "interface_energy_J_per_m2": 2.01, "k_mesh": [4, 4, 1], "largest_force_eV_per_angstrom": 0.093, "relaxation_settled": true, "thickest_mixed_layer_angstrom": 0.0, "contact_atoms": 55, "contact_atoms_over_3.6_angstrom_from_the_semiconductors": 33, "structure_from_the_learned_potential": {"lattice_angstrom": [[6.157, 6.157, 0.0], [-6.157, 6.157, 0.0], [1.108, 2.106, 34.848]], "species": ["Ni", "Ni", "Ni", "Ni", "Sn", "Sn", "Sn", "Sn", "Sn", "Sn", "Ni", "Ni", "Ni", "Ni", "Ni", "Ni", "Si", "Si", "Si", "Si", "Si", "Si", "Si", "Si", "C", "C", "C", "C", "C", "C", "C", "C", "Si", "Si", "Si", "Si", "Si", "Si", "Si", "Si", "C", "C", "C", "C", "C", "C", "C", "C", "Si", "Si", "Si", "Si", "Si", "Si", "Si", "Si", "C", "C", "C", "C", "C", "C", "C", "C", "Si", "Si", "Si", "Si", "Si", "Si", "Si", "Si", "C", "C", "C", "C", "C", "C", "C", "C", "Si", "Si", "Si", "Si", "Si", "Si", "Si", "Si", "C", "C", "C", "C", "C", "C", "C", "C", "Si", "Si", "Si", "Si", "Si", "Si", "Si", "Si", "C", "C", "C", "C", "C", "C", "C", "C", "Si", "Si", "Si", "Si", "Si", "Si", "Si", "Si", "C", "C", "C", "C", "C", "C", "C", "C", "Si", "Si", "Si", "Si", "Si", "Si", "Si", "Si", "C", "C", "C", "C", "C", "C", "C", "C", "Si", "Si", "Si", "Si", "Si", "Si", "Si", "Si", "C", "C", "C", "C", "C", "C", "C", "C", "Si", "Si", "Si", "Si", "Si", "Si", "Si", "Si", "Ni", "Sn", "Sn", "Sn", "Ni", "Ni", "Sn", "Sn", "Sn", "Ni", "Ni", "Ni", "Sn", "Sn", "Sn", "Sn", "Sn", "Sn", "Ni", "Ni", "Ni", "Ni", "Ni", "Ni", "Sn", "Sn", "Sn", "Sn", "Sn", "Sn", "Ni", "Ni", "Ni", "Sn", "Sn", "Sn", "Sn", "Sn", "Sn"], "cartesian_positions_angstrom": [[1.465, 4.459, -15.311], [-0.628, 10.668, -15.223], [-2.649, 4.443, -15.168], [-4.783, 4.936, -13.584], [-2.186, 6.337, -13.524], [1.572, 6.368, -13.542], [5.385, 6.535, -13.378], [1.222, 3.062, -13.018], [-0.708, 9.672, -12.796], [-2.817, 3.514, -12.604], [-0.063, 4.932, -12.006], [-0.261, 7.382, -12.01], [3.172, 4.725, -11.996], [3.355, 7.28, -11.949], [-2.921, 8.154, -11.99], [-3.465, 5.759, -11.339], [1.503, 7.629, -10.481], [1.358, 1.573, -10.421], [1.529, 4.642, -10.391], [1.132, 10.718, -10.361], [-1.296, 1.546, -10.357], [-1.464, 4.683, -10.332], [-1.455, 10.789, -10.303], [-1.531, 7.703, -10.279], [1.504, 9.186, -9.329], [-4.608, 6.148, -9.323], [1.529, 3.099, -9.28], [-1.529, 3.11, -9.281], [1.543, 6.16, -9.259], [4.647, 6.182, -9.227], [-1.549, 9.241, -9.21], [-1.542, 6.177, -9.188], [3.061, 9.236, -8.23], [3.082, 6.172, -8.182], [3.055, 3.086, -8.17], [0.004, 3.1, -8.171], [-3.1, 6.154, -8.169], [-6.14, 6.159, -8.164], [0.004, 9.216, -8.159], [0.023, 6.163, -8.145], [3.074, 7.713, -7.1], [-3.092, 4.606, -7.102], [0.009, 1.55, -7.086], [3.075, 4.628, -7.084], [-3.096, 7.699, -7.082], [0.016, 10.771, -7.082], [0.004, 4.623, -7.068], [0.006, 7.696, -7.061], [-1.542, 1.546, -6.002], [-1.547, 4.615, -5.998], [-1.538, 10.777, -5.997], [-1.546, 7.696, -5.99], [1.544, 10.771, -5.988], [1.547, 7.702, -5.985], [1.543, 4.622, -5.983], [1.536, 1.544, -5.984], [-1.541, 3.079, -4.904], [-1.544, 6.155, -4.904], [-4.618, 6.157, -4.9], [1.54, 3.082, -4.896], [1.542, 6.161, -4.897], [1.541, 9.238, -4.895], [-1.541, 9.238, -4.903], [4.617, 6.162, -4.908], [0.0, 0.0, -3.81], [0.0, 3.079, -3.81], [-3.079, 3.079, -3.81], [-3.079, 6.157, -3.81], [3.079, 3.079, -3.81], [3.079, 6.157, -3.81], [0.0, 6.157, -3.81], [0.0, 9.236, -3.81], [0.0, 1.539, -2.721], [0.0, 4.618, -2.721], [-3.079, 4.618, -2.721], [-3.079, 7.696, -2.721], [3.079, 4.618, -2.721], [3.079, 7.696, -2.721], [0.0, 7.696, -2.721], [0.0, 10.775, -2.721], [1.539, 10.775, -1.633], [1.539, 1.539, -1.633], [4.618, 7.696, -1.633], [-1.539, 4.618, -1.633], [-1.539, 7.696, -1.633], [4.618, 4.618, -1.633], [1.539, 4.618, -1.633], [1.539, 7.696, -1.633], [-4.618, 6.157, -0.544], [1.539, 3.079, -0.544], [-1.539, 3.079, -0.544], [-1.539, 6.157, -0.544], [-1.539, 9.236, -0.544], [4.618, 6.157, -0.544], [1.539, 6.157, -0.544], [1.539, 9.236, -0.544], [-3.079, 3.079, 0.544], [-3.079, 6.157, 0.544], [0.0, 0.0, 0.544], [0.0, 3.079, 0.544], [0.0, 6.157, 0.544], [0.0, 9.236, 0.544], [3.079, 3.079, 0.544], [3.079, 6.157, 0.544], [-3.079, 4.618, 1.633], [-3.079, 7.696, 1.633], [0.0, 1.539, 1.633], [0.0, 4.618, 1.633], [0.0, 7.696, 1.633], [0.0, 10.775, 1.633], [3.079, 4.618, 1.633], [3.079, 7.696, 1.633], [4.618, 7.696, 2.721], [-1.539, 4.618, 2.721], [-4.618, 4.618, 2.721], [1.539, 1.539, 2.721], [1.539, 4.618, 2.721], [1.539, 7.696, 2.721], [-1.539, 7.696, 2.721], [4.618, 4.618, 2.721], [-1.539, 3.079, 3.81], [-1.539, 6.157, 3.81], [-4.618, 6.157, 3.81], [1.539, 3.079, 3.81], [1.539, 6.157, 3.81], [1.539, 9.236, 3.81], [-1.539, 9.236, 3.81], [4.618, 6.157, 3.81], [0.006, -0.02, 4.898], [0.006, 3.093, 4.89], [-3.084, 3.093, 4.89], [-3.082, 6.158, 4.908], [3.077, 3.076, 4.903], [3.073, 6.137, 4.898], [0.004, 6.158, 4.908], [0.003, 9.234, 4.903], [0.017, 1.541, 5.938], [3.062, 7.698, 5.939], [0.001, 7.701, 6.004], [-3.08, 7.701, 6.004], [-3.088, 4.625, 6.009], [0.01, 4.624, 6.009], [0.006, 10.751, 6.017], [3.073, 4.594, 6.017], [-1.54, 1.542, 6.959], [1.516, 1.552, 7.068], [1.562, 7.709, 7.068], [-1.538, 4.63, 7.092], [-1.54, 7.712, 7.097], [-1.538, 10.737, 7.113], [1.538, 4.603, 7.136], [1.543, 10.76, 7.136], [4.618, 6.182, 8.041], [-1.538, 3.047, 8.053], [-4.654, 6.162, 8.172], [1.575, 6.162, 8.172], [-1.54, 6.153, 8.195], [1.584, 9.22, 8.237], [1.494, 3.063, 8.237], [-1.54, 9.225, 8.261], [-0.078, 0.331, 9.156], [3.154, 6.486, 9.158], [0.032, 6.496, 9.207], [-3.111, 6.496, 9.208], [-0.13, 2.755, 9.245], [3.209, 8.91, 9.244], [-3.127, 8.921, 9.336], [0.049, 8.92, 9.334], [-1.538, 3.311, 11.154], [4.618, 5.272, 11.267], [-3.524, 5.076, 11.358], [0.449, 5.079, 11.361], [2.682, 3.545, 11.446], [0.396, 9.699, 11.44], [2.413, 8.046, 11.991], [0.659, 1.899, 12.007], [-1.544, 8.062, 12.045], [-1.541, 5.67, 12.929], [-5.611, 5.689, 12.929], [2.535, 5.686, 12.944], [-1.542, 3.274, 13.817], [2.592, 3.343, 14.004], [0.481, 9.502, 13.984], [4.63, 6.194, 14.436], [-3.577, 6.189, 14.482], [0.485, 6.189, 14.485], [0.526, 1.729, 14.665], [-1.553, 7.889, 14.707], [2.563, 7.887, 14.633], [0.513, 8.298, 16.259], [-1.534, 2.148, 16.227], [-3.595, 8.319, 16.324], [0.494, 3.865, 16.398], [-1.529, 10.033, 16.44], [-3.597, 3.856, 16.389], [0.537, 0.565, 17.017], [-1.573, 6.736, 17.048], [2.602, 6.7, 16.945], [0.526, 10.524, 17.997], [-1.585, 4.369, 17.956], [2.566, 4.38, 17.984], [0.576, 8.107, 18.829], [-1.516, 1.982, 18.864], [-3.59, 8.204, 18.962], [0.461, 4.88, 19.451], [4.617, 4.906, 19.565], [-3.61, 4.879, 19.543]]}, "structure_relaxed_in_r2scan": {"lattice_angstrom": [[6.157, 6.157, 0.0], [-6.157, 6.157, 0.0], [1.153, 2.049, 34.835]], "species": ["Ni", "Ni", "Ni", "Ni", "Sn", "Sn", "Sn", "Sn", "Sn", "Sn", "Ni", "Ni", "Ni", "Ni", "Ni", "Ni", "Si", "Si", "Si", "Si", "Si", "Si", "Si", "Si", "C", "C", "C", "C", "C", "C", "C", "C", "Si", "Si", "Si", "Si", "Si", "Si", "Si", "Si", "C", "C", "C", "C", "C", "C", "C", "C", "Si", "Si", "Si", "Si", "Si", "Si", "Si", "Si", "C", "C", "C", "C", "C", "C", "C", "C", "Si", "Si", "Si", "Si", "Si", "Si", "Si", "Si", "C", "C", "C", "C", "C", "C", "C", "C", "Si", "Si", "Si", "Si", "Si", "Si", "Si", "Si", "C", "C", "C", "C", "C", "C", "C", "C", "Si", "Si", "Si", "Si", "Si", "Si", "Si", "Si", "C", "C", "C", "C", "C", "C", "C", "C", "Si", "Si", "Si", "Si", "Si", "Si", "Si", "Si", "C", "C", "C", "C", "C", "C", "C", "C", "Si", "Si", "Si", "Si", "Si", "Si", "Si", "Si", "C", "C", "C", "C", "C", "C", "C", "C", "Si", "Si", "Si", "Si", "Si", "Si", "Si", "Si", "C", "C", "C", "C", "C", "C", "C", "C", "Si", "Si", "Si", "Si", "Si", "Si", "Si", "Si", "Ni", "Sn", "Sn", "Sn", "Ni", "Ni", "Sn", "Sn", "Sn", "Ni", "Ni", "Ni", "Sn", "Sn", "Sn", "Sn", "Sn", "Sn", "Ni", "Ni", "Ni", "Ni", "Ni", "Ni", "Sn", "Sn", "Sn", "Sn", "Sn", "Sn", "Ni", "Ni", "Ni", "Sn", "Sn", "Sn", "Sn", "Sn", "Sn"], "cartesian_positions_angstrom": [[1.433, 4.472, -15.278], [-0.676, 10.677, -15.198], [-2.686, 4.442, -15.164], [-4.809, 4.945, -13.588], [-2.177, 6.371, -13.55], [1.577, 6.406, -13.528], [5.34, 6.547, -13.396], [1.201, 3.072, -13.0], [-0.687, 9.68, -12.766], [-2.82, 3.476, -12.648], [-0.044, 4.965, -11.986], [-0.259, 7.379, -12.005], [3.205, 4.707, -11.976], [3.353, 7.243, -11.922], [-3.006, 8.099, -11.953], [-3.449, 5.686, -11.389], [1.499, 7.622, -10.469], [1.367, 1.569, -10.386], [1.552, 4.641, -10.385], [1.148, 10.718, -10.352], [-1.28, 1.535, -10.35], [-1.486, 4.676, -10.35], [-1.468, 10.79, -10.288], [-1.54, 7.699, -10.276], [1.503, 9.183, -9.326], [-4.612, 6.151, -9.294], [1.536, 3.103, -9.268], [-1.52, 3.108, -9.291], [1.541, 6.152, -9.251], [4.655, 6.176, -9.21], [-1.545, 9.235, -9.208], [-1.539, 6.171, -9.189], [3.067, 9.235, -8.235], [3.082, 6.17, -8.179], [3.06, 3.082, -8.166], [0.006, 3.106, -8.168], [-3.093, 6.148, -8.159], [-6.142, 6.157, -8.141], [0.005, 9.209, -8.153], [0.022, 6.158, -8.142], [3.076, 7.714, -7.098], [-3.088, 4.6, -7.096], [0.009, 1.554, -7.08], [3.079, 4.625, -7.081], [-3.092, 7.695, -7.076], [0.02, 10.764, -7.074], [0.005, 4.622, -7.061], [0.008, 7.692, -7.056], [-1.542, 1.546, -5.999], [-1.545, 4.614, -5.995], [-1.537, 10.774, -5.995], [-1.545, 7.695, -5.988], [1.547, 10.768, -5.985], [1.55, 7.701, -5.985], [1.547, 4.621, -5.983], [1.538, 1.545, -5.982], [-1.541, 3.079, -4.901], [-1.544, 6.155, -4.902], [-4.617, 6.156, -4.9], [1.541, 3.081, -4.894], [1.543, 6.16, -4.897], [1.543, 9.236, -4.893], [-1.54, 9.236, -4.901], [4.618, 6.16, -4.907], [0.0, 0.0, -3.81], [0.0, 3.079, -3.81], [-3.079, 3.079, -3.81], [-3.079, 6.157, -3.81], [3.079, 3.079, -3.81], [3.079, 6.157, -3.81], [0.0, 6.157, -3.81], [0.0, 9.236, -3.81], [0.0, 1.539, -2.721], [0.0, 4.618, -2.721], [-3.079, 4.618, -2.721], [-3.079, 7.696, -2.721], [3.079, 4.618, -2.721], [3.079, 7.696, -2.721], [0.0, 7.696, -2.721], [0.0, 10.775, -2.721], [1.539, 10.775, -1.633], [1.539, 1.539, -1.633], [4.618, 7.696, -1.633], [-1.539, 4.618, -1.633], [-1.539, 7.696, -1.633], [4.618, 4.618, -1.633], [1.539, 4.618, -1.633], [1.539, 7.696, -1.633], [-4.618, 6.157, -0.544], [1.539, 3.079, -0.544], [-1.539, 3.079, -0.544], [-1.539, 6.157, -0.544], [-1.539, 9.236, -0.544], [4.618, 6.157, -0.544], [1.539, 6.157, -0.544], [1.539, 9.236, -0.544], [-3.079, 3.079, 0.544], [-3.079, 6.157, 0.544], [0.0, 0.0, 0.544], [0.0, 3.079, 0.544], [0.0, 6.157, 0.544], [0.0, 9.236, 0.544], [3.079, 3.079, 0.544], [3.079, 6.157, 0.544], [-3.079, 4.618, 1.633], [-3.079, 7.696, 1.633], [0.0, 1.539, 1.633], [0.0, 4.618, 1.633], [0.0, 7.696, 1.633], [0.0, 10.775, 1.633], [3.079, 4.618, 1.633], [3.079, 7.696, 1.633], [4.618, 7.696, 2.721], [-1.539, 4.618, 2.721], [-4.618, 4.618, 2.721], [1.539, 1.539, 2.721], [1.539, 4.618, 2.721], [1.539, 7.696, 2.721], [-1.539, 7.696, 2.721], [4.618, 4.618, 2.721], [-1.539, 3.079, 3.81], [-1.539, 6.157, 3.81], [-4.618, 6.157, 3.81], [1.539, 3.079, 3.81], [1.539, 6.157, 3.81], [1.539, 9.236, 3.81], [-1.539, 9.236, 3.81], [4.618, 6.157, 3.81], [0.007, -0.021, 4.896], [0.006, 3.098, 4.888], [-3.085, 3.097, 4.888], [-3.083, 6.156, 4.91], [3.075, 3.079, 4.906], [3.071, 6.135, 4.896], [0.005, 6.155, 4.91], [0.003, 9.235, 4.905], [0.019, 1.543, 5.926], [3.06, 7.699, 5.927], [0.005, 7.7, 6.006], [-3.084, 7.701, 6.006], [-3.089, 4.626, 6.007], [0.01, 4.626, 6.008], [0.007, 10.751, 6.013], [3.071, 4.594, 6.015], [-1.538, 1.542, 6.931], [1.506, 1.556, 7.068], [1.571, 7.713, 7.068], [-1.539, 4.625, 7.088], [-1.54, 7.714, 7.097], [-1.539, 10.741, 7.108], [1.539, 4.605, 7.138], [1.539, 10.762, 7.135], [4.62, 6.191, 8.018], [-1.537, 3.035, 8.031], [-4.664, 6.164, 8.171], [1.585, 6.165, 8.173], [-1.538, 6.15, 8.187], [1.595, 9.227, 8.237], [1.481, 3.068, 8.238], [-1.542, 9.228, 8.253], [-0.089, 0.327, 9.151], [3.17, 6.493, 9.152], [0.033, 6.502, 9.192], [-3.112, 6.503, 9.188], [-0.143, 2.786, 9.251], [3.22, 8.939, 9.243], [-3.13, 8.935, 9.338], [0.045, 8.935, 9.334], [-1.546, 3.365, 11.139], [4.602, 5.312, 11.247], [-3.5, 5.146, 11.366], [0.432, 5.134, 11.366], [2.681, 3.584, 11.448], [0.386, 9.754, 11.435], [2.412, 8.073, 11.974], [0.664, 1.922, 11.991], [-1.554, 8.091, 12.059], [-1.538, 5.699, 12.951], [-5.599, 5.709, 12.912], [2.525, 5.706, 12.936], [-1.544, 3.262, 13.804], [2.573, 3.357, 14.001], [0.495, 9.514, 13.975], [4.634, 6.184, 14.417], [-3.583, 6.189, 14.488], [0.493, 6.182, 14.493], [0.517, 1.709, 14.656], [-1.545, 7.882, 14.718], [2.566, 7.857, 14.623], [0.527, 8.323, 16.271], [-1.534, 2.157, 16.25], [-3.606, 8.325, 16.319], [0.501, 3.871, 16.393], [-1.533, 10.036, 16.429], [-3.593, 3.87, 16.377], [0.533, 0.556, 17.014], [-1.571, 6.726, 17.041], [2.609, 6.692, 16.954], [0.516, 10.518, 18.005], [-1.585, 4.355, 17.939], [2.56, 4.369, 18.012], [0.589, 8.087, 18.829], [-1.505, 1.98, 18.874], [-3.576, 8.168, 18.954], [0.453, 4.828, 19.486], [4.613, 4.841, 19.601], [-3.612, 4.812, 19.568]]}}, {"contact_face": "(100)", "contact_strains_percent": [-3.8, -6.7], "area_angstrom2": 75.8, "formula": "C72Ni33Si80Sn32", "electron_barrier_eV": 0.66, "hole_barrier_eV": 1.56, "interface_energy_J_per_m2": 1.53, "k_mesh": [4, 2, 1], "largest_force_eV_per_angstrom": 0.108, "relaxation_settled": true, "thickest_mixed_layer_angstrom": 0.0, "contact_atoms": 65, "contact_atoms_over_3.6_angstrom_from_the_semiconductors": 40, "structure_from_the_learned_potential": {"lattice_angstrom": [[-6.157, 0.0, 0.0], [-3.079, -12.314, 0.0], [-1.001, 4.604, 35.712]], "species": ["Sn", "Sn", "Sn", "Sn", "Sn", "Sn", "Sn", "Sn", "Ni", "Ni", "Ni", "Ni", "Ni", "Ni", "Ni", "Ni", "Ni", "Si", "Si", "Si", "Si", "Si", "Si", "Si", "Si", "C", "C", "C", "C", "C", "C", "C", "C", "Si", "Si", "Si", "Si", "Si", "Si", "Si", "Si", "C", "C", "C", "C", "C", "C", "C", "C", "Si", "Si", "Si", "Si", "Si", "Si", "Si", "Si", "C", "C", "C", "C", "C", "C", "C", "C", "Si", "Si", "Si", "Si", "Si", "Si", "Si", "Si", "C", "C", "C", "C", "C", "C", "C", "C", "Si", "Si", "Si", "Si", "Si", "Si", "Si", "Si", "C", "C", "C", "C", "C", "C", "C", "C", "Si", "Si", "Si", "Si", "Si", "Si", "Si", "Si", "C", "C", "C", "C", "C", "C", "C", "C", "Si", "Si", "Si", "Si", "Si", "Si", "Si", "Si", "C", "C", "C", "C", "C", "C", "C", "C", "Si", "Si", "Si", "Si", "Si", "Si", "Si", "Si", "C", "C", "C", "C", "C", "C", "C", "C", "Si", "Si", "Si", "Si", "Si", "Si", "Si", "Si", "C", "C", "C", "C", "C", "C", "C", "C", "Si", "Si", "Si", "Si", "Si", "Si", "Si", "Si", "Ni", "Ni", "Ni", "Ni", "Ni", "Ni", "Ni", "Ni", "Sn", "Sn", "Sn", "Sn", "Sn", "Sn", "Sn", "Sn", "Ni", "Ni", "Ni", "Ni", "Sn", "Sn", "Sn", "Sn", "Sn", "Sn", "Sn", "Sn", "Ni", "Ni", "Ni", "Ni", "Ni", "Ni", "Ni", "Ni", "Sn", "Sn", "Sn", "Sn", "Sn", "Sn", "Sn", "Sn", "Ni", "Ni", "Ni", "Ni"], "cartesian_positions_angstrom": [[-6.183, -12.148, -14.445], [-0.993, -2.847, -14.367], [-2.467, -9.031, -14.286], [-4.854, -6.026, -14.318], [-4.245, -2.983, -13.324], [-1.691, -5.881, -13.269], [-5.397, -8.986, -13.079], [-8.919, -12.027, -12.952], [-3.797, -5.216, -12.163], [-3.197, -7.61, -12.124], [-6.224, -11.078, -12.076], [-2.113, -3.4, -12.049], [-6.248, -1.954, -12.048], [-6.095, -4.428, -12.0], [-3.078, -1.161, -11.97], [-5.884, -6.861, -11.864], [-3.054, -9.938, -11.721], [-7.666, -7.662, -10.503], [-4.712, -10.79, -10.416], [-4.681, -1.55, -10.414], [-1.531, -1.58, -10.386], [-7.606, -10.786, -10.373], [-1.438, -4.611, -10.324], [-4.526, -7.664, -10.337], [-4.7, -4.627, -10.271], [-7.669, -9.202, -9.318], [-1.539, -0.008, -9.291], [-4.623, -9.232, -9.288], [-1.553, -6.165, -9.278], [-4.642, -0.011, -9.279], [-4.612, -3.062, -9.244], [-1.552, -3.079, -9.212], [-4.612, -6.158, -9.187], [-3.062, -9.23, -8.21], [-3.085, -0.007, -8.196], [-0.01, 0.004, -8.188], [-6.154, -9.222, -8.191], [-6.172, -6.165, -8.152], [-3.083, -3.075, -8.147], [-6.157, -3.067, -8.148], [-3.064, -6.153, -8.148], [-6.16, -10.772, -7.108], [-3.075, -10.765, -7.107], [-3.07, -7.705, -7.087], [-3.082, -1.529, -7.078], [-6.16, -1.524, -7.075], [-6.163, -7.701, -7.075], [-6.161, -4.616, -7.072], [-3.076, -4.614, -7.063], [-4.618, -10.769, -6.008], [-7.696, -10.773, -6.004], [-4.614, -7.7, -5.994], [-4.62, -1.53, -5.987], [-1.542, -1.53, -5.987], [-7.697, -7.704, -5.984], [-4.619, -4.62, -5.982], [-1.538, -4.614, -5.978], [-7.697, -9.241, -4.9], [-1.54, -6.159, -4.898], [-1.54, -3.072, -4.896], [-4.618, -9.237, -4.904], [-4.618, -6.16, -4.899], [-4.619, -3.075, -4.9], [-4.618, 0.007, -4.901], [-1.54, 0.01, -4.904], [-6.157, -12.314, -3.81], [-6.157, -9.236, -3.81], [-6.157, -6.157, -3.81], [-3.079, -12.314, -3.81], [-3.079, -9.236, -3.81], [-3.079, -6.157, -3.81], [-3.079, -3.079, -3.81], [-6.157, -3.079, -3.81], [-6.157, -10.775, -2.721], [-6.157, -7.696, -2.721], [-6.157, -4.618, -2.721], [-3.079, -10.775, -2.721], [-3.079, -7.696, -2.721], [-3.079, -4.618, -2.721], [-3.079, -1.539, -2.721], [-6.157, -1.539, -2.721], [-1.539, -1.539, -1.633], [-4.618, -10.775, -1.633], [-4.618, -7.696, -1.633], [-4.618, -1.539, -1.633], [-7.696, -10.775, -1.633], [-7.696, -7.696, -1.633], [-1.539, -4.618, -1.633], [-4.618, -4.618, -1.633], [-1.539, 0.0, -0.544], [-4.618, -9.236, -0.544], [-4.618, -6.157, -0.544], [-4.618, 0.0, -0.544], [-7.696, -9.236, -0.544], [-1.539, -6.157, -0.544], [-1.539, -3.079, -0.544], [-4.618, -3.079, -0.544], [-6.157, -3.079, 0.544], [-3.079, -12.314, 0.544], [-3.079, -9.236, 0.544], [-3.079, -3.079, 0.544], [-6.157, -12.314, 0.544], [-6.157, -9.236, 0.544], [-6.157, -6.157, 0.544], [-3.079, -6.157, 0.544], [-6.157, -1.539, 1.633], [-3.079, -10.775, 1.633], [-3.079, -7.696, 1.633], [-3.079, -1.539, 1.633], [-6.157, -10.775, 1.633], [-6.157, -7.696, 1.633], [-6.157, -4.618, 1.633], [-3.079, -4.618, 1.633], [-4.618, -4.618, 2.721], [-4.618, -1.539, 2.721], [-7.696, -10.775, 2.721], [-1.539, -4.618, 2.721], [-1.539, -1.539, 2.721], [-4.618, -10.775, 2.721], [-4.618, -7.696, 2.721], [-7.696, -7.696, 2.721], [-4.618, -3.079, 3.81], [-7.696, -12.314, 3.81], [-7.696, -9.236, 3.81], [-1.539, -3.079, 3.81], [-4.618, -12.314, 3.81], [-4.618, -9.236, 3.81], [-4.618, -6.157, 3.81], [-1.539, -6.157, 3.81], [-3.079, -6.166, 4.901], [-3.08, -3.078, 4.894], [-6.156, -12.311, 4.894], [-6.155, -6.159, 4.901], [-6.157, -3.087, 4.897], [-3.08, -12.311, 4.892], [-3.076, -9.234, 4.901], [-6.157, -9.238, 4.904], [-6.16, -1.542, 5.97], [-3.086, -4.625, 5.983], [-3.083, -1.533, 5.979], [-3.08, -10.769, 5.989], [-6.152, -7.694, 6.002], [-6.153, -10.779, 6.001], [-6.157, -4.629, 6.007], [-3.069, -7.704, 6.013], [-1.535, -1.523, 7.054], [-4.632, -1.534, 7.056], [-1.563, -4.62, 7.073], [-7.705, -10.799, 7.08], [-4.62, -7.71, 7.091], [-4.604, -4.622, 7.09], [-4.61, -10.776, 7.093], [-7.677, -7.698, 7.108], [-1.569, -3.073, 8.119], [-7.66, -9.253, 8.164], [-4.623, -3.069, 8.154], [-4.591, -12.308, 8.16], [-4.658, -0.03, 8.171], [-1.556, -6.146, 8.203], [-4.59, -6.178, 8.194], [-4.623, -9.24, 8.232], [-3.09, -2.825, 9.2], [-3.079, -0.017, 9.198], [-6.162, -5.892, 9.226], [-6.183, -3.112, 9.213], [-3.021, -9.251, 9.246], [-3.047, -6.26, 9.384], [-3.105, -12.342, 9.378], [-6.208, -9.488, 9.373], [-4.963, -7.714, 10.001], [-8.642, -10.631, 10.82], [-2.811, -1.413, 10.86], [-6.271, -4.471, 10.921], [-2.738, -7.871, 11.076], [-6.198, -11.116, 11.064], [-6.56, -1.94, 11.048], [-4.124, -5.606, 11.241], [-2.444, -3.784, 11.739], [-6.567, -6.82, 11.794], [-4.45, -9.542, 11.864], [-4.827, -0.49, 11.98], [-7.548, -9.741, 12.959], [-1.853, -0.541, 13.0], [-5.666, -3.624, 13.136], [-3.476, -6.778, 13.352], [-5.291, -10.523, 13.977], [-7.371, -7.503, 14.099], [-3.466, -4.375, 14.049], [-5.853, -1.287, 14.099], [-5.204, -8.232, 15.079], [-1.253, -5.105, 15.011], [-3.57, -1.998, 14.97], [-2.962, -11.22, 14.959], [-2.276, -8.308, 16.214], [-4.552, -5.238, 16.172], [-0.723, -2.183, 16.178], [-6.155, -11.382, 16.151], [-4.216, -9.849, 16.78], [-6.506, -6.769, 16.781], [-2.657, -3.707, 16.753], [-5.001, -0.608, 16.696], [-4.256, -7.424, 17.641], [-6.544, -4.364, 17.634], [-2.719, -1.276, 17.571], [-8.113, -10.502, 17.609], [-6.197, -8.976, 18.202], [-2.325, -5.894, 18.211], [-4.643, -2.803, 18.175], [-3.896, -12.034, 18.144], [-3.322, -9.096, 19.403], [-5.568, -6.029, 19.413], [-1.79, -2.973, 19.374], [-7.19, -12.226, 19.335], [-1.852, -0.581, 20.199], [-7.262, -9.876, 20.253], [-3.322, -6.738, 20.326], [-5.692, -3.674, 20.256]]}, "structure_relaxed_in_r2scan": {"lattice_angstrom": [[-6.157, 0.0, 0.0], [-3.079, -12.314, 0.0], [-1.274, 4.485, 35.718]], "species": ["Sn", "Sn", "Sn", "Sn", "Sn", "Sn", "Sn", "Sn", "Ni", "Ni", "Ni", "Ni", "Ni", "Ni", "Ni", "Ni", "Ni", "Si", "Si", "Si", "Si", "Si", "Si", "Si", "Si", "C", "C", "C", "C", "C", "C", "C", "C", "Si", "Si", "Si", "Si", "Si", "Si", "Si", "Si", "C", "C", "C", "C", "C", "C", "C", "C", "Si", "Si", "Si", "Si", "Si", "Si", "Si", "Si", "C", "C", "C", "C", "C", "C", "C", "C", "Si", "Si", "Si", "Si", "Si", "Si", "Si", "Si", "C", "C", "C", "C", "C", "C", "C", "C", "Si", "Si", "Si", "Si", "Si", "Si", "Si", "Si", "C", "C", "C", "C", "C", "C", "C", "C", "Si", "Si", "Si", "Si", "Si", "Si", "Si", "Si", "C", "C", "C", "C", "C", "C", "C", "C", "Si", "Si", "Si", "Si", "Si", "Si", "Si", "Si", "C", "C", "C", "C", "C", "C", "C", "C", "Si", "Si", "Si", "Si", "Si", "Si", "Si", "Si", "C", "C", "C", "C", "C", "C", "C", "C", "Si", "Si", "Si", "Si", "Si", "Si", "Si", "Si", "C", "C", "C", "C", "C", "C", "C", "C", "Si", "Si", "Si", "Si", "Si", "Si", "Si", "Si", "Ni", "Ni", "Ni", "Ni", "Ni", "Ni", "Ni", "Ni", "Sn", "Sn", "Sn", "Sn", "Sn", "Sn", "Sn", "Sn", "Ni", "Ni", "Ni", "Ni", "Sn", "Sn", "Sn", "Sn", "Sn", "Sn", "Sn", "Sn", "Ni", "Ni", "Ni", "Ni", "Ni", "Ni", "Ni", "Ni", "Sn", "Sn", "Sn", "Sn", "Sn", "Sn", "Sn", "Sn", "Ni", "Ni", "Ni", "Ni"], "cartesian_positions_angstrom": [[-5.984, -12.094, -14.407], [-0.806, -2.798, -14.393], [-2.287, -9.004, -14.228], [-4.721, -5.977, -14.167], [-4.128, -3.011, -13.342], [-1.624, -5.911, -13.328], [-5.284, -8.996, -13.088], [-8.64, -12.068, -12.93], [-3.586, -5.141, -12.046], [-3.098, -7.632, -12.109], [-6.138, -11.059, -12.06], [-1.946, -3.257, -12.131], [-6.119, -1.96, -12.029], [-6.034, -4.464, -12.054], [-3.218, -1.129, -11.968], [-5.907, -6.904, -11.824], [-3.089, -10.002, -11.767], [-7.659, -7.682, -10.46], [-4.689, -10.791, -10.384], [-4.681, -1.555, -10.353], [-1.542, -1.574, -10.425], [-7.602, -10.788, -10.387], [-1.596, -4.619, -10.401], [-4.502, -7.677, -10.334], [-4.682, -4.642, -10.262], [-7.652, -9.215, -9.305], [-1.532, -0.017, -9.295], [-4.6, -9.237, -9.275], [-1.547, -6.16, -9.288], [-4.642, -0.005, -9.269], [-4.638, -3.082, -9.234], [-1.582, -3.087, -9.247], [-4.618, -6.165, -9.183], [-3.049, -9.239, -8.202], [-3.082, -0.012, -8.198], [-0.012, -0.0, -8.181], [-6.142, -9.227, -8.182], [-6.178, -6.168, -8.156], [-3.091, -3.083, -8.152], [-6.193, -3.081, -8.165], [-3.064, -6.154, -8.149], [-6.152, -10.778, -7.103], [-3.071, -10.771, -7.096], [-3.065, -7.707, -7.087], [-3.088, -1.535, -7.082], [-6.172, -1.537, -7.083], [-6.162, -7.704, -7.073], [-6.17, -4.621, -7.076], [-3.079, -4.618, -7.062], [-4.614, -10.772, -6.002], [-7.691, -10.778, -6.001], [-4.613, -7.699, -5.995], [-4.627, -1.537, -5.993], [-1.547, -1.535, -5.99], [-7.695, -7.705, -5.983], [-4.624, -4.621, -5.986], [-1.544, -4.616, -5.978], [-7.695, -9.243, -4.9], [-1.54, -6.16, -4.897], [-1.541, -3.075, -4.897], [-4.617, -9.237, -4.904], [-4.618, -6.161, -4.901], [-4.62, -3.078, -4.902], [-4.618, 0.001, -4.903], [-1.54, 0.004, -4.904], [-6.157, -12.314, -3.81], [-6.157, -9.236, -3.81], [-6.157, -6.157, -3.81], [-3.079, -12.314, -3.81], [-3.079, -9.236, -3.81], [-3.079, -6.157, -3.81], [-3.079, -3.079, -3.81], [-6.157, -3.079, -3.81], [-6.157, -10.775, -2.721], [-6.157, -7.696, -2.721], [-6.157, -4.618, -2.721], [-3.079, -10.775, -2.721], [-3.079, -7.696, -2.721], [-3.079, -4.618, -2.721], [-3.079, -1.539, -2.721], [-6.157, -1.539, -2.721], [-1.539, -1.539, -1.633], [-4.618, -10.775, -1.633], [-4.618, -7.696, -1.633], [-4.618, -1.539, -1.633], [-7.696, -10.775, -1.633], [-7.696, -7.696, -1.633], [-1.539, -4.618, -1.633], [-4.618, -4.618, -1.633], [-1.539, 0.0, -0.544], [-4.618, -9.236, -0.544], [-4.618, -6.157, -0.544], [-4.618, 0.0, -0.544], [-7.696, -9.236, -0.544], [-1.539, -6.157, -0.544], [-1.539, -3.079, -0.544], [-4.618, -3.079, -0.544], [-6.157, -3.079, 0.544], [-3.079, -12.314, 0.544], [-3.079, -9.236, 0.544], [-3.079, -3.079, 0.544], [-6.157, -12.314, 0.544], [-6.157, -9.236, 0.544], [-6.157, -6.157, 0.544], [-3.079, -6.157, 0.544], [-6.157, -1.539, 1.633], [-3.079, -10.775, 1.633], [-3.079, -7.696, 1.633], [-3.079, -1.539, 1.633], [-6.157, -10.775, 1.633], [-6.157, -7.696, 1.633], [-6.157, -4.618, 1.633], [-3.079, -4.618, 1.633], [-4.618, -4.618, 2.721], [-4.618, -1.539, 2.721], [-7.696, -10.775, 2.721], [-1.539, -4.618, 2.721], [-1.539, -1.539, 2.721], [-4.618, -10.775, 2.721], [-4.618, -7.696, 2.721], [-7.696, -7.696, 2.721], [-4.618, -3.079, 3.81], [-7.696, -12.314, 3.81], [-7.696, -9.236, 3.81], [-1.539, -3.079, 3.81], [-4.618, -12.314, 3.81], [-4.618, -9.236, 3.81], [-4.618, -6.157, 3.81], [-1.539, -6.157, 3.81], [-3.077, -6.162, 4.9], [-3.076, -3.07, 4.897], [-6.156, -12.313, 4.901], [-6.156, -6.154, 4.9], [-6.159, -3.079, 4.902], [-3.076, -12.312, 4.902], [-3.073, -9.237, 4.9], [-6.158, -9.242, 4.901], [-6.161, -1.541, 5.992], [-3.076, -4.612, 5.975], [-3.078, -1.532, 5.993], [-3.064, -10.769, 5.991], [-6.154, -7.697, 5.98], [-6.15, -10.783, 5.998], [-6.16, -4.616, 5.998], [-3.067, -7.705, 5.996], [-1.538, -1.532, 7.091], [-4.623, -1.529, 7.079], [-1.558, -4.614, 7.08], [-7.688, -10.778, 7.098], [-4.621, -7.714, 7.067], [-4.601, -4.606, 7.068], [-4.6, -10.777, 7.081], [-7.673, -7.694, 7.086], [-1.566, -3.084, 8.167], [-7.63, -9.229, 8.18], [-4.618, -3.066, 8.172], [-4.588, -12.302, 8.181], [-4.643, -0.01, 8.181], [-1.549, -6.15, 8.181], [-4.594, -6.163, 8.111], [-4.611, -9.25, 8.17], [-3.1, -2.93, 9.278], [-3.077, 0.017, 9.207], [-6.13, -6.006, 9.2], [-6.17, -3.125, 9.242], [-3.044, -9.193, 9.195], [-3.101, -6.293, 9.275], [-3.084, -12.311, 9.383], [-6.115, -9.263, 9.391], [-5.341, -7.453, 10.673], [-8.654, -10.556, 10.82], [-2.768, -1.362, 10.864], [-6.144, -4.56, 10.914], [-3.01, -7.849, 10.992], [-6.251, -11.041, 11.052], [-6.497, -1.944, 11.111], [-3.717, -5.39, 11.195], [-2.279, -3.581, 11.925], [-7.186, -6.549, 11.949], [-4.468, -9.62, 11.971], [-4.812, -0.44, 11.995], [-7.557, -9.718, 13.027], [-1.884, -0.544, 13.064], [-5.624, -3.638, 13.151], [-3.813, -6.803, 13.293], [-5.29, -10.567, 14.108], [-7.603, -7.478, 14.203], [-3.485, -4.413, 14.102], [-5.87, -1.302, 14.118], [-5.374, -8.262, 15.126], [-1.276, -5.105, 15.072], [-3.61, -2.008, 15.026], [-2.951, -11.234, 15.012], [-2.406, -8.336, 16.3], [-4.624, -5.289, 16.233], [-0.794, -2.22, 16.191], [-6.246, -11.43, 16.227], [-4.323, -9.903, 16.786], [-6.586, -6.819, 16.848], [-2.742, -3.756, 16.779], [-5.095, -0.655, 16.735], [-4.351, -7.465, 17.739], [-6.631, -4.399, 17.687], [-2.797, -1.326, 17.604], [-8.204, -10.548, 17.674], [-6.289, -9.018, 18.266], [-2.4, -5.942, 18.275], [-4.733, -2.845, 18.207], [-3.986, -12.083, 18.185], [-3.412, -9.17, 19.454], [-5.665, -6.047, 19.473], [-1.914, -3.05, 19.41], [-7.292, -12.33, 19.394], [-1.926, -0.665, 20.233], [-7.352, -9.955, 20.29], [-3.417, -6.802, 20.361], [-5.787, -3.676, 20.308]]}}], "notes_on_the_results": {"notes": ["the chemical potentials given are in the middle of the range that the two crystals allow; the search could add or remove atoms at those, as if from a reservoir, and the interface energy includes what that gained; had the two crystals been their only source, with pure elements left over, the same cells would give about 2.2 J/m², or less if those elements reacted in turn"]}, "run_times": ["structure search with the learned potential PET-MAD, 4 runs (106 to 217 atoms): 517 to 1,269 s each on 16 vCPUs (AMD EPYC, Intel Xeon).", "r²SCAN relaxation in our DFT code, 3 runs (192 to 217 atoms): 129 to 490 s each on 16 vCPUs (Intel Xeon).", "r²SCAN single point in our DFT code (192 atoms): 954 s on 16 vCPUs (AMD EPYC).", "r²SCAN single point in our DFT code, 2 runs (207 to 217 atoms): 133 to 350 s each on 16 vCPUs (AMD EPYC, Intel Xeon)."]}